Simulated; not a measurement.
{"formula": "Fr3AgF4", "space_group": "Immm", "property": "relaxed structure and formation energy", "method": {"name": "r²SCAN", "program": "dft", "known_error": "On oxides and halides in our tests, it missed measured formation enthalpies by 0.07 eV per atom and volumes by 1% on average."}, "notes": ["A learned potential took the relaxation's first steps, and DFT finished it. No distortion of lower symmetry was looked for, except any that an order of spins or orbitals brings, so the crystal may be unstable against one.", "The values with spin–orbit coupling rest on a further run, with no atom moved. All the others leave it out.", "The hull is built from a list of measured and predicted phases of these elements, in the same method. Most of those were relaxed by a learned potential and then loosely by DFT, which in a few left the potential's cell as it was.", "A label such as Fr1 counts that element's sites, in the structure's order.", "The formation energy is relative to bcc Fr (a calculated form, as the solid has never been made), fcc Ag and F₂ molecules.", "Our list of phases has no other structure of this formula, so none was compared.", "Nearly all the compounds of Fr from which the hull is built are copies of like elements' compounds, so a missing competing phase is likelier than usual.", "Francium has no stable isotope, so this crystal is radioactive.", "r²SCAN puts Cu's and Ag's filled d levels too high, so such a compound's gap is typically 1 to 2 eV too narrow, and can close."], "values": {"formation_energy_eV_per_atom": -2.348, "energy_above_hull_meV_per_atom": 31, "band_gap_eV": 2.43, "gap_is_direct": true, "least_direct_gap_eV": 2.43, "density_g_per_cm3": 6.84, "volume_Å3_per_atom": 25.88, "magnetic_order": "none", "formation_energy_with_spin_orbit_eV_per_atom": -2.352, "band_gap_with_spin_orbit_eV": 2.4, "least_direct_gap_with_spin_orbit_eV": 2.4, "dimensions_of_bonding": 3, "is_polar": false, "nearest_neighbours_Å": {"Ag–F": 2.33, "Fr–F": 3.02}, "neighbours": {"Fr1": "8 F at 3.23 Å [distorted FrF₈ cube]", "Fr2": "6 F at 3.02 Å [distorted FrF₆ trigonal prism]", "Ag": "4 F at 2.33 Å [AgF₄ square]", "F": "1 Ag at 2.33 Å and 5 Fr (3 at 3.02 and 2 at 3.23 Å)"}, "shortest_distances_of_other_pairs_Å": {"Fr–Ag": 3.67}, "lowest_mixture_of_other_formulas": [{"formula": "FrF", "space_group": "Fm-3m", "share_of_atoms": 0.583, "formation_energy_eV_per_atom": -2.761, "structure_is_by_analogy": true}, {"formula": "Fr2AgF4", "space_group": "Cmce", "share_of_atoms": 0.292, "formation_energy_eV_per_atom": -2.274, "structure_is_by_analogy": true}, {"formula": "Ag2F", "space_group": "P-3m1", "share_of_atoms": 0.125, "formation_energy_eV_per_atom": -0.847, "structure_is_from": "the Materials Project"}], "energy_above_that_mixture_meV_per_atom": 31}, "structure": {"cell": {"a": 4.196, "b": 7.012, "c": 14.072}, "sites": [["Fr", "2a", 0, 0, 0], ["Fr", "4j", 0.5, 0, 0.2861], ["Ag", "2c", 0.5, 0.5, 0], ["F", "8l", 0, 0.2378, 0.3845]], "relaxed_in": "r²SCAN", "before_relaxation": {"source": "a guess, made by putting other elements into another crystal's structure, with its cell estimated from like compounds, by learned potentials and a fit to DFT's volumes", "space_group": "Immm", "cell": {"a": 4.18, "b": 7.082, "c": 14.18}, "sites": [["Fr", "2a", 0, 0, 0], ["Fr", "4j", 0.5, 0, 0.2854], ["Ag", "2c", 0.5, 0.5, 0], ["F", "8l", 0, 0.2414, 0.3821]]}}, "notes_on_the_results": {"notes": ["The relaxed crystal is itself among the listed phases, one built by analogy with a form of Cs₃AgF₄.", "No moments survive from a start with parallel spins.", "The band gap is direct, at Γ."]}, "run_times": {"relaxation_and_ground_state": ["The learned potential PET-MAD, first guess at the structure, which DFT may not use (8 atoms): 16 s on 4 vCPUs (AMD EPYC).", "r²SCAN single point, 3 runs (8 atoms): from 12 s (45 k-points) to 35 s (48 k-points, spin-polarised) on 4 vCPUs (Intel Xeon), summing to 69 s.", "r²SCAN relaxation (8 atoms, 48 k-points, 7 steps): 59 s on 4 vCPUs (Intel Xeon).", "r²SCAN single point with band energies, 2 runs (8 atoms, 48 k-points): 18 s (bands at 11 k-points) and 28 s (bands at 63 k-points) on 4 vCPUs (Intel Xeon).", "r²SCAN+SOC single point with band energies (8 atoms, 45 k-points, bands at 11 k-points): 91 s on 4 vCPUs (Intel Xeon).", "Together these used 19 vCPU-minutes."]}}